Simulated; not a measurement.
{"formula": "C26H32N2O2", "space_group": "P1", "property": "band gap", "method": {"name": "HSE06, without phonons or spin–orbit coupling, but for the values that name the coupling", "program": "dft", "known_error": ""}, "notes": ["Coordinates of k are in the reciprocal axes of the conventional cell."], "caution": "The crystal's structure or ground state is in some doubt; see the notes after the results.", "structure": {"cell": {"a": 6.195, "b": 9.461, "c": 10.017, "alpha": 67.52, "beta": 86.14, "gamma": 83.86}, "sites": [["C", "1a", 0, 0, 0], ["C", "1a", -0.0468, 0.9475, 0.5575], ["C", "1a", 0.0287, 0.6672, 0.4465], ["C", "1a", 0.173, 0.6838, 0.9741], ["C", "1a", 0.1333, 0.8185, 0.3934], ["C", "1a", 0.2201, 0.5691, 0.9194], ["C", "1a", 0.1632, 0.872, 0.5165], ["C", "1a", 0.2852, 0.1541, 0.8764], ["C", "1a", 0.3443, 0.8004, 0.3137], ["C", "1a", 0.4113, 0.1317, 0.642], ["C", "1a", 0.3708, 0.372, 0.2705], ["C", "1a", 0.4787, 0.1525, 0.7763], ["C", "1a", 0.4273, 0.2509, 0.2257], ["C", "1a", 0.5875, 0.301, 0.7404], ["C", "1a", 0.6176, 0.9607, 0.1733], ["C", "1a", 0.645, 0.2192, 0.1899], ["C", "1a", 0.7027, 0.8497, 0.1199], ["C", "1a", 0.7223, 0.0963, 0.1375], ["C", "1a", 0.7184, 0.4325, 0.2505], ["C", "1a", 0.8012, 0.3045, 0.6553], ["C", "1a", 0.8071, 0.6985, 0.9074], ["C", "1a", 0.792, 0.3146, 0.2049], ["C", "1a", 0.8716, 0.5853, 0.8534], ["C", "1a", 0.8911, 0.867, 0.0326], ["C", "1a", 0.9118, 0.1125, 0.0502], ["C", "1a", 0.9599, 0.7503, 0.9707], ["H", "1a", -0.0126, 0.219, 0.017], ["H", "1a", -0.0282, 0.9741, 0.6527], ["H", "1a", 0.0028, 0.6325, 0.3569], ["H", "1a", 0.0275, 0.9068, 0.3142], ["H", "1a", 0.1322, 0.5759, 0.5242], ["H", "1a", 0.1691, 0.2526, 0.8233], ["H", "1a", 0.2992, 0.7182, 0.0219], ["H", "1a", 0.2021, 0.3967, 0.2984], ["H", "1a", 0.2255, 0.7735, 0.6104], ["H", "1a", 0.3375, 0.0239, 0.6716], ["H", "1a", 0.2922, 0.2253, 0.5826], ["H", "1a", 0.2866, 0.9542, 0.4837], ["H", "1a", 0.312, 0.7663, 0.2247], ["H", "1a", 0.3364, 0.1637, 0.9751], ["H", "1a", 0.3842, 0.5135, 0.925], ["H", "1a", 0.3036, 0.1821, 0.2186], ["H", "1a", 0.4611, 0.712, 0.3837], ["H", "1a", 0.4744, 0.3993, 0.6806], ["H", "1a", 0.5498, 0.1305, 0.5691], ["H", "1a", 0.5953, 0.0561, 0.835], ["H", "1a", 0.6171, 0.3127, 0.8423], ["H", "1a", 0.6227, 0.7454, 0.1477], ["H", "1a", 0.6404, 0.749, 0.8975], ["H", "1a", 0.7546, 0.5457, 0.8023], ["H", "1a", 0.7755, 0.3166, 0.5446], ["H", "1a", 0.8906, 0.3997, 0.6503], ["H", "1a", 0.9045, 0.1983, 0.7061], ["H", "1a", 0.833, 0.5065, 0.2615], ["H", "1a", 0.8196, 0.874, 0.5813], ["H", "1a", 0.8712, 0.6761, 0.4999], ["H", "1a", 0.9038, 0.055, 0.4687], ["H", "1a", 0.9637, 0.2973, 0.1818], ["O", "1a", 0.1826, 0.0142, 0.915], ["O", "1a", 0.4359, 0.9452, 0.2585], ["N", "1a", 0.0741, 0.5189, 0.8595], ["N", "1a", 0.5108, 0.4637, 0.2831]], "relaxed_in": "r²SCAN+rVV10", "starting_structure": "a measured one from the Crystallography Open Database"}, "values": {"band_gap_eV": 3.25, "gap_type": "direct", "valence_top_at": "zone-boundary point k = (0, 0.5, 0.5)", "conduction_bottom_at": "zone-boundary point k = (0, 0.5, 0.5)", "least_direct_gap_eV": 3.25, "band_gap_with_spin_orbit_eV": 3.25}, "ground_state": {"method": "r²SCAN+rVV10", "program": "dft", "energy_above_hull_meV_per_atom": 152, "band_gap_eV": 2.5, "magnetic_order": "none"}, "notes_on_the_results": {"notes": ["The valence bands are as high at the zone-boundary point k = (0.5, 0.5, 0.5), to within 0.01 eV.", "The conduction bands are as low at the zone-boundary point k = (0, 0.5, 0), to within 0.01 eV.", "Spin–orbit coupling doesn't change the gap in r²SCAN on this structure, and so is taken not to change HSE06's.", "The remaining notes are on the crystal's structure and ground state.", "The crystal's relaxation moved far from the starting structure.", "Its volume ends 7% smaller than in the measured structure from which it began. The calculation leaves out thermal and zero-point expansion."]}, "run_times": {"this_property": ["HSE06 single point with band energies (62 atoms, 24 k-points, bands at 4 k-points): 31 s on 32 vCPUs (AMD EPYC).", "r²SCAN single point, 2 runs (62 atoms): 12 s (24 k-points) and 29 s (72 k-points) on 16 vCPUs.", "r²SCAN single point with band energies, 2 runs (62 atoms, 24 k-points): 24 s (bands at 54 k-points) and 26 s (bands at 37 k-points) on 16 vCPUs (AMD EPYC).", "r²SCAN+SOC single point with band energies (62 atoms, 24 k-points, with a search for the band edges over many further k-points): 1.7 min on 16 vCPUs (AMD EPYC).", "Together these used 69 vCPU-minutes.", "Of these, the runs added for a study of the band edges with spin–orbit coupling (methods run: r²SCAN, r²SCAN+SOC) used 52 vCPU-minutes.", "A calculation may also rest on runs that weren't added for it."]}}